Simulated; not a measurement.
{"formula": "Sr2Co12P7", "space_group": "P-6", "property": "relaxed structure and formation energy", "method": {"name": "r²SCAN", "program": "dft", "known_error": "On magnetic metals in our tests, it missed measured formation enthalpies by 0.08 eV per atom and volumes by 2% on average. Its competing phases and elements may have used any of our builds. Put on one zero, their energies agreed within 0.13 meV per atom in nine of ten, but about one magnetic run in fifty ended in another state."}, "notes": ["A learned potential took the relaxation's first steps, and DFT finished it. No distortion of lower symmetry was looked for, except any that an order of spins or orbitals brings, so the crystal may be unstable against one.", "The hull is built from a list of measured and predicted phases of these elements, in the same method. Most of those were relaxed by a learned potential and then loosely by DFT, which in a few left the potential's cell as it was.", "In our tests the cohesive energies of 22 transition metals missed by 0.4 eV per atom on average, and a compound carries its elements' errors in proportion.", "The states at the Fermi level are averaged over about 0.1 eV.", "A label such as Sr1 counts that element's sites, in the structure's order.", "Our list of phases has no other structure of this formula, so none was compared.", "r²SCAN puts the magnetic metals Cr, Fe and Co too low in energy beside many of their compounds, so one that has been made can seem unstable, most of all where that element is among its competing phases. In our tests, the formation energies of CoSb, Co₂P, Zr₂Co, HfCo₂, FeGe, FeSi and Cr₃Si lay about 0.1 to 0.2 eV per atom above measured ones, but those of Pt's alloys with Cr or Fe (CrPt₃, FePt, FePt₃ and Fe₃Pt) lay about as far below.", "r²SCAN can give a metal moments that are too large, or that the real one lacks, and can choose the wrong order."], "structure": {"cell": {"a": 9.048, "c": 3.652}, "sites": [["Sr", "1a", 0, 0, 0], ["Sr", "1d", "1/3", "2/3", 0.5], ["Co", "3j", 0.0903, 0.3891, 0], ["Co", "3j", 0.3969, 0.2158, 0], ["Co", "3k", 0.0478, 0.7604, 0.5], ["Co", "3k", 0.5522, 0.1301, 0.5], ["P", "1e", "2/3", "1/3", 0], ["P", "3j", 0.0739, 0.6364, 0], ["P", "3k", 0.2711, 0.0425, 0.5]], "relaxed_in": "r²SCAN", "before_relaxation": {"source": "a guess, made by putting other elements into another crystal's structure, and relaxing or resizing it with learned potentials", "space_group": "P-6", "cell": {"a": 9.095, "c": 3.6}, "sites": [["Sr", "1a", 0, 0, 0], ["Sr", "1d", "1/3", "2/3", 0.5], ["Co", "3j", 0.0952, 0.3881, 0], ["Co", "3j", 0.3979, 0.214, 0], ["Co", "3k", 0.0482, 0.7619, 0.5], ["Co", "3k", 0.546, 0.1169, 0.5], ["P", "1e", "2/3", "1/3", 0], ["P", "3j", 0.0683, 0.6302, 0], ["P", "3k", 0.2714, 0.0412, 0.5]]}}, "values": {"formation_energy_eV_per_atom": -0.532, "energy_above_hull_meV_per_atom": 66, "cohesive_energy_eV_per_atom": 4.53, "band_gap_eV": 0.0, "states_at_fermi_level_per_eV_per_atom": 0.25, "unenhanced_sommerfeld_coefficient_mJ_per_K2_per_mol_of_atoms": 0.59, "density_g_per_cm3": 7.05, "volume_Å3_per_atom": 12.33, "magnetic_order": "ferromagnetic", "kind_of_order_is_decided_in_this_method": true, "net_moment_μB_per_formula_unit": 7.89, "dimensions_of_bonding": 3, "is_polar": false, "nearest_neighbours_Å": {"Co–P": 2.12, "Sr–P": 2.88}, "neighbours": {"Sr1": "6 P at 2.92 Å [SrP₆ trigonal prism; 3 more P at 3.67 Å]", "Sr2": "6 P at 2.88 Å [SrP₆ trigonal prism; 3 more P at 3.71 Å]", "Co1 and Co3": "4 P at 2.22 to 2.37 Å and 5 Co at 2.45 to 2.83 Å [CoP₄ tetrahedron, angles 107 to 115°]", "Co2": "4 P (1 at 2.12, 1 at 2.17 and 2 at 2.30 Å) and 7 Co at 2.45 to 2.65 Å [CoP₄ tetrahedron, angles 101 to 113°]", "Co4": "5 P (1 at 2.25, 2 at 2.43 and 2 at 2.63 Å) and 9 Co at 2.64 to 2.83 Å", "P1": "9 Co (3 at 2.12 and 6 at 2.43 Å)", "P2": "7 Co (5 at 2.17 to 2.32 and 2 at 2.63 Å) and 2 Sr at 2.88 Å", "P3": "7 Co at 2.25 to 2.37 Å and 2 Sr at 2.92 Å"}, "shortest_distances_of_other_pairs_Å": {"Sr–Co": 2.99, "Sr–Sr": 3.65}, "lowest_mixture_of_other_formulas": [{"formula": "SrCo2P2", "space_group": "I4/mmm", "share_of_atoms": 0.476, "formation_energy_eV_per_atom": -0.845, "structure_is_from": "the Materials Project"}, {"formula": "Co2P", "space_group": "Fm-3m", "share_of_atoms": 0.429, "formation_energy_eV_per_atom": -0.455, "structure_is_by_analogy": true}, {"formula": "Co", "share_of_atoms": 0.095}], "energy_above_that_mixture_meV_per_atom": 66}, "notes_on_the_results": {"notes": ["Through its 6 P, each Sr shares faces with 2 Sr, edges with 12 Co, and corners with 18 Co. Through their 4 P, Co1 and Co3 each share edges with 3 Sr and 5 Co, and corners with 2 Sr and 14 Co (Co–P–Co 107 to 148°). Through its 4 P, Co2 shares edges with 1 Sr and 7 Co, and corners with 4 Sr and 12 Co (Co–P–Co 105 to 148°). Through its 5 P, Co4 shares edges with 1 Sr and 11 Co, and corners with 4 Sr and 12 Co (Co–P–Co 108 to 142°).", "The formation energy is relative to fcc Sr (ferromagnetic in r²SCAN, unlike the real metal; the moments lower that metal by about 8 meV per Sr atom), ferromagnetic fcc Co (lower in r²SCAN than its usual form) and black P (measured enthalpies usually start from red P or else from white P, which lies higher).", "The Co₂P in the mixture lies 50 meV per atom below a measured form, which is in space group Pnma (COD 9009202)."]}, "run_times": {"relaxation_and_ground_state": ["The learned potential PET-OMat, first guess at the structure, which DFT may not use (21 atoms): 9 s on 4 vCPUs (Intel Xeon).", "r²SCAN single point (21 atoms, 63 k-points, spin-polarised): 89 s on 4 vCPUs (Intel Xeon).", "r²SCAN single point, 16 runs: from 12 s to 3.9 min (both of those: 21 atoms, 275 k-points, spin-polarised, light settings) on 16 vCPUs, summing to 19 min.", "r²SCAN relaxation, 2 runs (spin-polarised): 44 s (21 atoms, 176 k-points, 8 steps) and 2.3 min (42 atoms, 84 k-points, 4 steps) on 16 vCPUs (AMD EPYC).", "r²SCAN single point with band energies (21 atoms, 504 k-points, bands at 132 k-points, spin-polarised): 2.3 min on 16 vCPUs (Intel Xeon).", "Together these used 6.6 vCPU-hours."]}}